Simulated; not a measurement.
{"material": "amorphous Hf₄₇Al₂₅Zr₁₆Ta₁₂ oxide", "family": "amorphous high-κ oxides", "design": {"base": "Hf", "second": "Zr", "second_percent": 16, "third": "Al", "third_percent": 25, "fourth": "Ta", "fourth_percent": 12, "nitrogen": 0}, "nominal_atomic_percent": {"Al": 8.52, "Hf": 16.01, "O": 65.93, "Ta": 4.09, "Zr": 5.45}, "method": "One cell of this glass, which learned potentials quenched from the melt and DFT then relaxed. One cell's values scatter about the glass's. Springs kept the hot anions from pairing. So fast a quench leaves more disorder than a real glass has, and the composition may really crystallise or unmix. VASP then calculated the cells in r²SCAN+rVV10 at one k-point, without spin. A cell counts as relaxed if no force is over 0.15 eV/Å. A learned potential proposes how the ions follow a strain or a field, and directions in which it slides are pinned. That can leave one cell's modulus a fifth too high. The moduli are Voigt's averages, an upper bound. Neighbours are counted within 1.32 times the cation's usual distance to its three nearest anions, and their means are over the cations. The mean bond length averages each kind of bond's median. The formation energy is from the elements' crystals and molecules, whose runs had their own cutoff and k-meshes, with no correction. The electrons' responses are plain r²SCAN's. The spectrum is of independent electrons on a finer mesh, with the empty bands raised by HSE06's shift. Tauc's line is fitted where α is 30,000 to 200,000 per cm, and no gap is given where it ends well below the cells' lowest transitions. The index is at 633 nm, from ε∞ in a finite field, with that spectrum's dispersion.", "check_against_measurements": {"summary": "Against measurements on dense films and bulk glasses of oxides and oxynitrides, this method's mean error, and its root-mean-square error in a change, were: density 1% low and 5% (45 cases); Young's modulus 18% low and 21% (29 cases); index 1% high and 3% (34 cases); dielectric constant κ 3% low and 37% (76 cases); Tauc gap 13% low and 23% (31 cases, and 1 with no value). Over amorphous materials of all sorts, they were 1% high and 2% for 50 bond lengths, and 1% high and 13% for 53 coordination numbers. No formation energy or thermal conductivity was compared.", "properties": {"density": {"bar": "met", "least_change_taken_as_resolved": "12%"}, "Young's modulus": {"bar": "missed, with an error in a change of 21% (23% among films), against a bar of 11% and 64% for predicting no change", "least_change_taken_as_resolved": "26%"}, "refractive index": {"bar": "missed, with an error in a change of 4.1% among films, against a bar of 3.5% and 19% for predicting no change", "least_change_taken_as_resolved": "7%"}, "dielectric constant κ": {"bar": "missed, with an error in a change of 37% (45% among films), against a bar of 15% and 90% for predicting no change", "least_change_taken_as_resolved": "57%"}, "Tauc gap": {"bar": "missed, with an error in a change of 23%, against a bar of 9% and 39% for predicting no change", "least_change_taken_as_resolved": "26%"}, "mean bond length": {"bar": "missed, with an error in a change of 2.7% among films, against a bar of 2% and 22% for predicting no change", "least_change_taken_as_resolved": "4%"}, "mean coordination number": {"bar": "missed, with an error in a change of 13% (15% among films), against a bar of 10% and 69% for predicting no change", "least_change_taken_as_resolved": "17%"}}}, "atoms_in_the_cell": {"Al": 8, "Hf": 16, "O": 64, "Ta": 4, "Zr": 5}, "density_g_per_cm3": 7.784, "youngs_modulus_gpa": 154.513, "mean_coordination": 6.152, "mean_bond_length_angstrom": 2.059, "formation_energy_ev_per_atom": -3.511, "bulk_modulus_gpa": 140.696, "shear_modulus_gpa": 58.663, "failures": [], "structure_from_the_learned_potential": {"cubic_cell_side_angstrom": 10.422, "positions_angstrom": {"Al": [[6.173, 1.874, 3.306], [4.729, 2.318, 6.992], [7.153, 3.781, 1.057], [9.516, 7.074, 7.156], [6.7, 4.202, 5.86], [7.513, 7.049, 1.689], [5.989, 4.905, 3.393], [9.729, 0.706, 7.876]], "Hf": [[7.861, 3.375, 8.604], [4.883, 9.217, 1.234], [3.101, 6.484, 10.091], [1.905, 3.685, 1.7], [9.798, 1.423, 0.709], [1.827, 0.883, 2.765], [9.062, 3.025, 3.762], [3.059, 3.93, 4.941], [7.128, 0.661, 6.342], [0.098, 6.31, 2.823], [4.395, 9.077, 7.949], [4.618, 2.377, 0.15], [6.748, 7.719, 5.184], [10.234, 3.588, 6.532], [1.548, 9.473, 9.936], [7.37, 10.127, 9.849]], "O": [[1.948, 0.03, 4.605], [0.303, 2.655, 4.873], [0.365, 2.315, 2.33], [6.599, 8.256, 0.765], [6.27, 3.359, 9.922], [6.744, 5.434, 1.902], [6.499, 5.769, 4.835], [1.199, 7.609, 10.153], [8.884, 2.053, 7.135], [0.966, 1.946, 7.715], [4.676, 7.93, 3.978], [9.806, 4.101, 8.519], [6.548, 2.575, 6.931], [6.742, 3.449, 4.024], [9.767, 7.267, 4.389], [1.658, 5.443, 8.858], [4.976, 6.336, 9.466], [0.172, 10.377, 6.47], [6.173, 0.034, 2.671], [3.104, 2.005, 6.119], [8.332, 4.594, 10.373], [9.419, 4.762, 3.036], [3.382, 9.492, 6.197], [8.494, 9.398, 5.067], [5.562, 0.449, 0.093], [1.828, 5.133, 3.384], [0.769, 2.905, 10.386], [3.251, 4.274, 0.196], [1.037, 5.453, 1.059], [2.53, 10.302, 8.309], [3.872, 2.624, 8.605], [4.775, 3.904, 5.972], [4.253, 5.047, 3.472], [5.273, 0.551, 7.405], [10.406, 5.668, 6.6], [8.988, 6.997, 8.851], [2.896, 6.229, 5.437], [5.649, 2.868, 1.873], [3.53, 10.047, 2.523], [5.378, 7.505, 6.861], [8.48, 10.188, 1.209], [3.71, 7.149, 1.587], [7.92, 7.391, 6.675], [2.985, 7.401, 8.093], [1.012, 0.027, 1.138], [0.671, 7.922, 6.777], [7.003, 4.949, 7.568], [10.278, 0.029, 9.395], [8.288, 2.534, 1.818], [8.541, 4.0, 5.555], [1.664, 7.822, 3.461], [2.933, 1.855, 1.101], [7.45, 8.071, 3.18], [2.711, 2.659, 3.414], [1.959, 4.238, 6.732], [6.223, 8.836, 8.809], [3.657, 8.909, 10.083], [7.769, 1.226, 4.218], [9.216, 6.876, 1.299], [8.119, 10.211, 7.863], [10.031, 10.232, 3.264], [8.283, 1.615, 9.71], [6.077, 9.617, 5.372], [5.066, 1.439, 4.605]], "Ta": [[2.013, 0.553, 6.586], [1.849, 6.335, 6.982], [8.073, 9.952, 3.191], [3.264, 6.79, 3.425]], "Zr": [[6.57, 6.788, 8.335], [4.31, 10.046, 4.455], [0.159, 8.995, 4.828], [9.994, 5.701, 10.023], [1.981, 3.387, 8.84]]}}, "structure_relaxed_by_dft": {"cubic_cell_side_angstrom": 10.402, "positions_angstrom": {"Al": [[6.172, 1.875, 3.294], [4.721, 2.314, 6.967], [7.134, 3.776, 1.045], [9.491, 7.057, 7.135], [6.696, 4.195, 5.841], [7.495, 7.035, 1.677], [5.967, 4.881, 3.371], [9.701, 0.691, 7.855]], "Hf": [[7.849, 3.372, 8.589], [4.865, 9.179, 1.256], [3.103, 6.472, 10.08], [1.91, 3.671, 1.7], [9.785, 1.424, 0.692], [1.806, 0.88, 2.775], [9.066, 3.006, 3.744], [3.039, 3.913, 4.933], [7.113, 0.661, 6.318], [0.092, 6.3, 2.822], [4.386, 9.051, 7.945], [4.609, 2.36, 0.141], [6.73, 7.699, 5.167], [10.219, 3.579, 6.518], [1.549, 9.452, 9.93], [7.35, 10.097, 9.83]], "O": [[1.954, 0.022, 4.608], [0.353, 2.643, 4.864], [0.354, 2.324, 2.325], [6.594, 8.244, 0.747], [6.257, 3.339, 9.893], [6.723, 5.427, 1.888], [6.476, 5.752, 4.812], [1.182, 7.588, 10.143], [8.873, 2.05, 7.124], [0.966, 1.94, 7.699], [4.668, 7.936, 3.952], [9.809, 4.093, 8.502], [6.538, 2.574, 6.916], [6.742, 3.443, 4.008], [9.722, 7.247, 4.391], [1.649, 5.446, 8.849], [4.972, 6.31, 9.454], [0.166, 10.361, 6.451], [6.155, 0.04, 2.671], [3.097, 2.006, 6.091], [8.315, 4.58, 10.347], [9.39, 4.752, 3.027], [3.377, 9.478, 6.196], [8.473, 9.378, 5.05], [5.532, 0.442, 0.093], [1.81, 5.12, 3.399], [0.757, 2.904, 10.368], [3.24, 4.266, 0.188], [1.039, 5.439, 1.07], [2.535, 10.281, 8.308], [3.866, 2.623, 8.578], [4.766, 3.902, 5.949], [4.23, 5.028, 3.446], [5.266, 0.554, 7.391], [10.39, 5.658, 6.584], [8.962, 6.983, 8.831], [2.908, 6.229, 5.428], [5.626, 2.873, 1.869], [3.518, 10.045, 2.522], [5.359, 7.483, 6.848], [8.472, 10.165, 1.21], [3.701, 7.142, 1.59], [7.899, 7.376, 6.659], [2.982, 7.394, 8.093], [1.002, 0.038, 1.139], [0.667, 7.91, 6.772], [7.01, 4.94, 7.539], [10.261, 0.034, 9.374], [8.258, 2.522, 1.811], [8.537, 3.977, 5.535], [1.644, 7.81, 3.446], [2.91, 1.854, 1.082], [7.422, 8.055, 3.159], [2.722, 2.643, 3.398], [1.964, 4.238, 6.734], [6.207, 8.814, 8.79], [3.646, 8.882, 10.078], [7.764, 1.229, 4.199], [9.201, 6.867, 1.299], [8.097, 10.184, 7.845], [10.03, 10.229, 3.272], [8.26, 1.604, 9.687], [6.067, 9.593, 5.37], [5.092, 1.441, 4.629]], "Ta": [[2.006, 0.557, 6.582], [1.849, 6.324, 6.977], [8.059, 9.931, 3.174], [3.251, 6.768, 3.433]], "Zr": [[6.563, 6.772, 8.32], [4.298, 10.042, 4.458], [0.159, 8.971, 4.819], [9.988, 5.7, 10.005], [1.976, 3.388, 8.832]]}}, "run_times": ["melt and quench on the learned potential PET-MAD-S 1.6 (with VASP's single points, to correct its pressure), 6 runs (97 to 102 atoms): 4,294 to 6,239 s each on 4 vCPUs (AMD EPYC).", "r²SCAN+rVV10 relaxation in VASP, 6 runs (97 to 102 atoms): 342 to 574 s each on 16 vCPUs (AMD EPYC, Intel Xeon).", "r²SCAN response to a field in VASP, 4 runs (97 to 102 atoms): 851 to 2,291 s each on 16 vCPUs (AMD EPYC, Intel Xeon).", "r²SCAN+rVV10 force constants in VASP, 4 runs (97 to 102 atoms): 632 to 938 s each on 16 vCPUs (AMD EPYC, Intel Xeon).", "r²SCAN+rVV10 elastic constants in VASP, 6 runs (97 to 102 atoms): 761 to 1,141 s each on 16 vCPUs (AMD EPYC, Intel Xeon).", "HSE06 levels in VASP, 4 runs (97 to 102 atoms): 200 to 275 s each on 16 vCPUs (AMD EPYC, Intel Xeon).", "r²SCAN optical spectrum in VASP, 4 runs (97 to 102 atoms): 681 to 778 s each on 16 vCPUs (AMD EPYC)."]}